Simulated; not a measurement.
{"formula": "TaPd12Ga3", "space_group": "P4/mmm", "property": "optical response and colour of a metal", "method": {"name": "r²SCAN", "program": "dft", "known_error": "In our tests on 21 metals, its reflectance near 633 nm missed the measured one by 4 percentage points in the median, but by 19 to 28 in copper, TiN and AuAl₂, and in an earlier test by 38 in VN."}, "notes": ["The spectrum is that of independent particles, without local fields or spin–orbit coupling. The free electrons' damping isn't calculated, but taken as 0.1 eV. The transitions between bands are smeared by 0.1 eV, and their lifetimes, which would smooth peaks and dips, are left out.", "A reflectance is a flat surface's at normal incidence, and the colour is that of its mirror reflection in daylight. They and ε are means over polarisations. The film is free-standing and has that mean ε, and the sunlight is AM1.5G. The sphere is far smaller than the wavelength, and a value for a range is a mean over photon energy.", "The lowest plasmon is taken as the first energy at which ε₁ rises through zero with an ε₂ under 2, or under 5 if that zero is sharp."], "values": {"unscreened_plasma_energy_of_free_electrons_eV": 3.24, "least_unscreened_plasma_energy_over_polarisations_eV": 2.36, "polarisation_of_plasmon_and_onset": "across c", "lowest_plasmon_eV": null, "interband_onset_eV": null, "reflectance_percent": {"450 nm": 58, "550 nm": 65, "633 nm": 65, "650 nm": 64}, "permittivity_at_633_nm": {"ε1": -0.71, "ε2": 41}, "interband_ε2": {"0.5 eV": 48, "0.75 eV": 37, "1 eV": 27, "1.25 eV": 30, "1.5 eV": 38, "2 eV": 39, "3 eV": 17, "5 eV": 6.3}, "plasmonic_quality_−ε1/ε2_at_633_nm": 0.02, "colour_CIELAB": {"L*": 84, "a*": -1, "b*": 5, "C*": 5}, "sunlight_absorbed_by_an_opaque_piece_percent": 39, "daylight_through_a_10_nm_film_percent": 13, "width_of_hyperbolic_range_eV": 0.0, "absorption_of_a_small_sphere_in_water_um2_per_um3": {"400 to 700 nm": 12, "700 to 1350 nm": 3.1}, "mean_interband_ε2_from_800_to_2500_nm": 34}, "structure": {"cell": {"a": 3.907, "c": 15.538}, "sites": [["Ta", "1a", 0, 0, 0], ["Pd", "1c", 0.5, 0.5, 0], ["Pd", "1d", 0.5, 0.5, 0.5], ["Pd", "2h", 0.5, 0.5, 0.2492], ["Pd", "4i", 0, 0.5, 0.1235], ["Pd", "4i", 0, 0.5, 0.3755], ["Ga", "1b", 0, 0, 0.5], ["Ga", "2g", 0, 0, 0.2584]], "relaxed_in": "r²SCAN", "starting_structure": "a calculated one from the Alexandria database"}, "ground_state": {"method": "r²SCAN", "program": "dft", "energy_above_hull_meV_per_atom": 29, "magnetic_order": "none"}, "notes_on_the_results": {"notes": ["The free electrons' plasma energy is 3.24 eV (3.6 across c and 2.4 along c). The plasmon is given for light polarised across c, where the crystal conducts best. That polarisation's ε₁ first rises through zero at 0.76 eV, but with an ε₂ of 31 that is too damped to count as a plasmon. That polarisation has no plasmon up to 24 eV.", "Up to 8 eV, the mean ε₂ of the transitions between bands has a local peak of 42 at 1.8 eV. For light polarised across c, the ε₂ of the transitions between bands is already over 1 at 0.3 eV, the lowest energy that is looked at, so no onset is given.", "At 633 nm, by axis, ε is −1.6 + 42i across c and 1.1 + 38i along c. Depending on the polarisation, it reflects 65% across c and 63% along c, a contrast of 2 points.", "The absorption of a small sphere of it in water has no strong, clear peak between 0.5 and 5 eV, but rises to 85 μm² per μm³ by 5 eV. The sphere's plasmon needs ε₁ near −3.5 and a small ε₂.", "From 0.40 eV to 0.75 eV, ε₁ is negative for one polarisation and positive for another. But to count as hyperbolic it has to be larger in size than ε₂ in both, and no such range is 0.05 eV wide. Within that stretch it comes nearest at 0.57 eV, where ε is −13 + 48i across c and 14 + 51i along c."]}, "run_times": {"this_property": ["r²SCAN single point with independent-particle optics (16 atoms, 256 k-points, 128-point k-mesh for the optics, 273 bands, k·p interpolation between the k-points): 5.8 min on 4 vCPUs (Intel Xeon)."]}}